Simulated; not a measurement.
{"step": "CH2NH* → CH2* + NH*", "face": "RuAl(110)", "about": "Part of a network of reactions for the thermal atomic layer deposition of RuAl on itself. The slab was cut from the crystal at rev-vdW-DF2's lattice (a = 2.993 Å), and is 6.3 Å thick, with its lowest 50% of atoms held and Al and Ru outermost. In rev-vdW-DF2 its surface energy is 42% above that of the lowest face that was tried, (100), at chemical potentials midway between those of the film's equilibria with its two neighbouring solids. In rev-vdW-DF2's tests of this slab with Cl, CO and an adatom, a finer k-mesh than the energies' moved an energy of adsorption by up to 0.007 eV (0.4%), a wider cell (where the site was the same) by 0.01 eV (0.6%), and more held layers by 0.05 eV (2.7%), where the percentages are of those energies' mean size. The clean slab has no moment in rev-vdW-DF2, but r²SCAN+rVV10 has a magnetic state that is 1 meV an atom lower, which isn't used.", "method": "Plane-wave PAW DFT in our DFT code. rev-vdW-DF2 made the structures and vibrations, from starts that learned potentials proposed, and r²SCAN+rVV10, optB88-vdW and RPBE are single points on those structures. optB88-vdW is close kin to rev-vdW-DF2, so their agreement shows little, and RPBE has no dispersion, so it binds large fragments too weakly. A star marks what is adsorbed. Each fragment is alone in its cell on a clean face, where a film that grows is crowded and rough. Energies are electronic, with no zero-point energy unless they say so. The slab is Al32Ru32, with its lowest 32 atoms held, in a cell of 1.01 nm² by 22.5 Å, with a dipole correction. Its k-mesh is 2×2 shifted for structures and 3×3 for energies, which are extrapolated from a Gaussian smearing of 0.2 eV. Each energy had a search for lower electronic states. rev-vdW-DF2's also tested for a magnet, and the other methods have spin only where it found one. Wavenumbers are with the slab held still, so by the reduced mass the stretch of a bond to one of its atoms is too low, by up to about half where that atom is much the lighter. Reactants and products are each at their lowest found, and apart, from runs that aren't among those timed here. Free molecules and solids were relaxed in rev-vdW-DF2 too, in cells and meshes of their own, and each method has one cutoff for them and the slab. Atoms count as bonded within 1.22 times the sum of their covalent radii plus 0.1 Å, and hollows of different stacking aren't told apart.", "search": "The learned potential PET-MAD began 18 scans and 40 guesses with the bonds half made, and refined the lowest, which it also tried at 24 other places. Another learned potential climbed from 32 copies of the lowest tops. DFT tried 3 of the lowest paths, and a lower one may exist. Moves between sites and conformers are taken to be faster than the step. One calculator jumped between all these structures, which is the likely cause of any warning on its trajectory's energy.", "known_errors": ["Against 15 barriers of small molecules on Ru, Rh, Ir and NiAl, derived from measurements (three are those of functionals that match molecular beams, one of them RPBE), the mean absolute error was 0.41 eV (46% of the mean size) in rev-vdW-DF2, 0.50 (55%) in r²SCAN+rVV10, 0.35 (39%) in optB88-vdW and 0.16 (18%) in RPBE. On average rev-vdW-DF2 put the 7 from the gas 0.56 eV (77%) too low, the 5 splittings on the surface 0.29 eV (31%) too low and the 3 recombinations 0.28 eV (22%) too high. In rev-vdW-DF2, 29 differences between them of over 0.2 eV (0.87 on average) were 58% off, and 86% had the right sign. So rev-vdW-DF2 missed our pass mark (0.2 eV and 25%, with differences under 50% off and 85% right in sign). RPBE met it. Trends between faces are barely tested. No measured case had a halogen, a precursor or a large ligand, or was on Mo or a silicide.", "A random 162 steps were searched again on PET-MAD alone, about three times as hard and from another seed. In rev-vdW-DF2 its top was over 0.1 eV lower (about 14% of a typical barrier) in 24, and that much higher in 11. Only 10 of the lower ones were converged saddles that lead to the products, and those were at most 0.5 eV lower.", "As a test of the program alone, VASP made r²SCAN+rVV10 single points on the same structures for 1099 steps of smaller fragments without spin. Its barriers differed from our DFT code's by a mean 0.004 eV (0.6% of their mean size), and by at most 0.03."], "outcome": "The top is a saddle that was converged on DFT's forces, with a negative curvature along its mode. DFT relaxations from its two sides gave the structures before and after it. Those could stop at 0.05 eV/Å, so either may be a shelf and no true minimum.", "top_above_the_reactants_eV": {"rev-vdW-DF2": 1.16, "r²SCAN+rVV10": 1.15, "optB88-vdW": 1.08, "RPBE": 1.16, "range": "0.08 eV, 7% of their mean size (0.08 eV without RPBE)"}, "top_above_the_free_molecule_eV": {"rev-vdW-DF2": -0.77, "r²SCAN+rVV10": -1.03, "optB88-vdW": -0.72, "RPBE": 0.12, "range": "1.15 eV, 174% of their mean size (0.31 eV without RPBE)", "signs": "differ, but only by RPBE's"}, "reaction_energy_eV": {"rev-vdW-DF2": -0.4, "r²SCAN+rVV10": -0.52, "optB88-vdW": -0.44, "RPBE": -0.34, "range": "0.18 eV, 42% of their mean size (0.12 eV without RPBE)", "signs": "agree"}, "rates": {"about": "By transition-state theory, at kT/h over the highest in free energy of the top and the two sides, with no tunnelling, diffusion or count of equivalent paths. Where two fragments meet, a constant is per site, and is to be multiplied by both coverages. The adsorbate's atoms vibrate harmonically on a rigid slab, with imaginary modes and those under 50 cm⁻¹ raised to that, which understates the entropy of what is loosely bound.", "°C": [200, 300, 400], "forward": {"rev-vdW-DF2_zero_point_change_to_the_top_eV": -0.05, "rev-vdW-DF2_prefactor_over_the_top_at_300_°C_per_s": "1.5e+13", "log10_rate_constant_per_s": {"rev-vdW-DF2": [1.3, 3.4, 5.0], "r²SCAN+rVV10": [1.3, 3.5, 5.0], "optB88-vdW": [2.1, 4.1, 5.5], "RPBE": [1.2, 3.4, 4.9], "range": [0.9, 0.7, 0.6], "range_without_RPBE": [0.8, 0.7, 0.5]}}, "backward": {"rev-vdW-DF2_zero_point_change_to_the_top_eV": 0.03, "rev-vdW-DF2_prefactor_over_the_top_at_300_°C_per_s": "8.1e+12", "log10_rate_constant_per_s": {"rev-vdW-DF2": [-4.0, -1.0, 1.0], "r²SCAN+rVV10": [-5.3, -2.1, 0.2], "optB88-vdW": [-3.7, -0.8, 1.3], "RPBE": [-3.5, -0.6, 1.4], "range": [1.8, 1.5, 1.2], "range_without_RPBE": [1.6, 1.3, 1.1]}}, "from_the_gas": {"about": "Of an ideal gas that is trapped at every collision, and then either leaves or takes this step, on 15 sites a nm².", "collisions_per_site_and_s_at_10_Pa": [15000.0, 14000.0, 13000.0], "log10_chance_per_collision": {"rev-vdW-DF2": [0.0, 0.0, 0.0], "r²SCAN+rVV10": [0.0, 0.0, 0.0], "optB88-vdW": [0.0, 0.0, 0.0], "RPBE": [-5.7, -5.4, -5.2], "range": [5.7, 5.4, 5.2], "range_without_RPBE": [0.0, 0.0, 0.0]}}}, "in_rev-vdW-DF2": {"apart": {"CH2NH*": "C to 2 Ru; H to 1 Ru; N to 1 Al and 1 Ru", "CH2*": "C to 1 Al and 2 Ru", "NH*": "N to 1 Al and 2 Ru"}, "along_the_path": {"before": {"eV_against_the_top_on_the_structures_mesh": -0.61, "parting_C1–N4_Å": 1.48, "bonded": "C to 1 Al and 1 Ru; N to 1 Al and 1 Ru"}, "top": {"eV_against_the_top_on_the_structures_mesh": 0.0, "parting_C1–N4_Å": 1.96, "bonded": "C to 1 Al and 1 Ru; N to 1 Al and 2 Ru"}, "after": {"eV_against_the_top_on_the_structures_mesh": -1.64, "parting_C1–N4_Å": 3.22, "bonded": "C to 1 Al and 2 Ru; N to 1 Al and 2 Ru"}}, "at_the_top": {"bonds_to_the_slab_Å": {"C1–Ru(s)": [2.13], "C1–Al(s)": [2.19], "N4–Al(s)": [1.9], "N4–Ru(s)": [2.04, 2.33]}, "own_bonds_Å": {"C1–H2": 1.1, "C1–H3": 1.1, "N4–H5": 1.02}, "bader_charge_e": -1.13, "bader_charges_e": {"C1": -0.37, "H2": 0.04, "H3": 0.03, "N4": -1.22, "H5": 0.39}, "work_function_eV": {"clean": 4.91, "with_it": 4.5}, "d_band_centre_of_the_bonded_atoms_when_clean_eV": -0.83, "largest_move_of_a_slab_atom_Å": 0.21, "wavenumbers_cm-1": "410i 141 211 393 458 533 637 655 809 883 990 1346 2926 3010 3407", "structure_Å": "C1 0.00 0.00 1.71; H2 -0.17 -0.90 2.31; H3 0.22 0.86 2.37; N4 1.82 -0.56 1.27; H5 2.21 -0.57 2.22; Al(s) 1.07 0.45 -0.14; Ru(s) -1.39 0.29 0.11; Ru(s) 3.64 0.27 0.08; Ru(s) 1.99 -2.18 0.04"}}, "notes": ["No barrier was sought between the gas and its adsorbed state."], "run_times": ["a search for a fragment's poses with the learned potential PET-MAD (69 atoms): 146 s on 16 vCPUs (Intel Xeon).", "a search for a step's saddles with the learned potential PET-MAD (69 atoms): 448 s on 16 vCPUs (AMD EPYC).", "rev-vdW-DF2 search for a saddle and its ends in our DFT code, with the learned potential PET-MAD choosing the steps, 2 runs (69 atoms): 435 to 635 s each on 16 vCPUs (Intel Xeon).", "rev-vdW-DF2 relaxation of a slab in our DFT code (64 atoms): 22 s on 16 vCPUs (AMD EPYC).", "rev-vdW-DF2 single point on a slab in our DFT code, with a search for lower electronic states, 3 runs (64 to 69 atoms): 40 to 566 s each on 16 vCPUs (AMD EPYC, Intel Xeon).", "r²SCAN+rVV10 single point on a slab in our DFT code, with a search for lower electronic states, 2 runs (64 to 69 atoms): 60 to 161 s each on 16 vCPUs (AMD EPYC, Intel Xeon).", "optB88-vdW single point on a slab in our DFT code, with a search for lower electronic states, 2 runs (64 to 69 atoms): 61 to 66 s each on 16 vCPUs (Intel Xeon).", "RPBE single point on a slab in our DFT code, with a search for lower electronic states, 2 runs (64 to 69 atoms): 22 to 30 s each on 16 vCPUs (Intel Xeon).", "searches for saddles and their ends with a learned potential, and not DFT (69 atoms): 4 s on one shared H100.", "rev-vdW-DF2 force constants of an adsorbate by finite differences in our DFT code (69 atoms): 327 s on 16 vCPUs (AMD EPYC)."]}